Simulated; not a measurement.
{"formula": "RaGaAtO6", "space_group": "P312", "property": "spin–orbit splittings at the band edges", "method": {"name": "r²SCAN with spin–orbit coupling", "program": "dft", "known_error": "In our tests on 11 semiconductors with no atom heavier than tellurium, r²SCAN's split-off energies were typically 5% under the measured ones (in Carrier and Wei, arXiv:cond-mat/0403409), while its gaps are usually too narrow, and its spin splittings have had only one test against measurement (Sakano et al., arXiv:1205.3005)."}, "notes": ["The bands, and so the gap, were made self-consistent with spin–orbit coupling, with no atom moved.", "Coordinates of k are in the reciprocal axes of the conventional cell.", "The remaining notes are on the crystal's structure and ground state.", "Nearly all the compounds of At and Ra from which the hull is built are copies of like elements' compounds, so a missing competing phase is likelier than usual.", "Spin–orbit coupling, left out unless a result names it, is strong in At. In our r²SCAN tests it raised four astatides' formation energies by 0.2 eV per At atom, lowered KAtF₄'s by as much, and narrowed the astatides' gaps by up to 0.9 eV.", "The gap in r²SCAN is typically 20 to 30% too narrow, by our tests."], "structure": {"cell": {"a": 5.313, "c": 6.015}, "sites": [["Ra", "1a", 0, 0, 0], ["Ga", "1d", "1/3", "2/3", 0.5], ["At", "1f", "2/3", "1/3", 0.5], ["O", "6l", 0.0007, 0.3886, 0.6891]], "relaxed_in": "r²SCAN", "starting_structure": "a guess, made by putting other elements into another crystal's structure, with its cell estimated from like compounds, by learned potentials and a fit to DFT's volumes"}, "values": {"r²SCAN_gap_without_the_coupling_eV": 1.53, "r²SCAN_gap_with_the_coupling_eV": 1.49, "valence_top_at": "near k = (0.14, 0.13, 0.09)", "conduction_bottom_at": "Γ", "valence_spin_splitting_meV": 120, "conduction_spin_splitting_meV": 0, "conduction_spin_splitting_coefficient_α_eV_Å": "under 0.05"}, "ground_state": {"method": "r²SCAN", "program": "dft", "energy_above_hull_meV_per_atom": 63, "magnetic_order": "none"}, "notes_on_the_results": {"notes": ["Without the coupling, neither edge is a threefold level that lies clear of the other bands, so no split-off energy is given.", "Spins at the valence edge: the band's two branches lie 116 meV apart. The edge is a valley away from the k-points at which time reversal makes them meet, so it has no linear coefficient. Of such points the band comes nearest to the edge at Γ, 113 meV lower, near which its branches part by 2αk, with α of 0.34 eV Å along [0 0 1] and next to nothing across it.", "Spins at the conduction edge: the band's two branches lie within 1 meV of each other. Near Γ they have no splitting that is linear in k, or one with a coefficient under 0.05 eV Å. The fit gives about 0.006, which is too small to be resolved here."]}, "run_times": {"this_property": ["r²SCAN+SOC single point with band energies (9 atoms, 81 k-points, with a search for the band edges over many further k-points): 2.1 min on 16 vCPUs (Intel Xeon)."]}}